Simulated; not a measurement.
{"formula": "C2H5O5P", "space_group": "P2_12_12_1", "property": "spin–orbit splittings at the band edges", "method": {"name": "r²SCAN with spin–orbit coupling", "program": "dft", "known_error": "In our tests on 11 semiconductors with no atom heavier than tellurium, r²SCAN's split-off energies were typically 5% under the measured ones (in Carrier and Wei, arXiv:cond-mat/0403409), while its gaps are usually too narrow, and its spin splittings have had only one test against measurement (Sakano et al., arXiv:1205.3005)."}, "notes": ["The bands, and so the gap, were made self-consistent with spin–orbit coupling, with no atom moved.", "Coordinates of k are in the reciprocal axes of the conventional cell.", "The remaining notes are on the crystal's structure and ground state.", "In a crystal of molecules, the gap in r²SCAN+rVV10 was typically 35 to 45% narrower than by G₀W₀ in our tests."], "values": {"r²SCAN_gap_without_the_coupling_eV": 5.89, "r²SCAN_gap_with_the_coupling_eV": 5.89, "valence_top_at": "near k = (0.29, 0.33, 0.04)", "conduction_bottom_at": "zone-boundary point k = (0, 0, 0.5)", "valence_spin_splitting_meV": 1, "conduction_spin_splitting_meV": 0}, "structure": {"cell": {"a": 5.867, "b": 7.577, "c": 10.268}, "sites": [["C", "4a", 0.1641, 0.2501, 0.1057], ["C", "4a", 0.1626, 0.3262, 0.2407], ["H", "4a", -0.0008, 0.2956, 0.287], ["H", "4a", 0.126, 0.1184, 0.7779], ["H", "4a", 0.1426, 0.5349, 0.9873], ["H", "4a", 0.1598, 0.0326, 0.0104], ["H", "4a", 0.1813, 0.4694, 0.2367], ["P", "4a", 0.1187, 0.7641, 0.845], ["O", "4a", 0.1116, 0.2316, 0.7258], ["O", "4a", 0.1323, 0.6685, 0.9781], ["O", "4a", 0.1457, 0.9585, 0.8702], ["O", "4a", 0.1638, 0.3387, 0.0054], ["O", "4a", 0.1641, 0.0779, 0.1036]], "relaxed_in": "r²SCAN+rVV10", "starting_structure": "a measured one from the Crystallography Open Database"}, "ground_state": {"method": "r²SCAN+rVV10", "program": "dft", "energy_above_hull_meV_per_atom": 110, "magnetic_order": "none"}, "notes_on_the_results": {"notes": ["Without the coupling, neither edge is a threefold level that lies clear of the other bands, so no split-off energy is given.", "Spins at the valence edge: the band's two branches lie within 1 meV of each other. The edge is a valley away from the k-points at which time reversal makes them meet, so it has no linear coefficient.", "Spins at the conduction edge: the band's two branches lie within 1 meV of each other. At the zone-boundary point k = (0, 0, 0.5) the level is fourfold, or nearly, so no one linear coefficient describes it.", "The remaining notes are on the crystal's structure and ground state.", "Its volume ends 6% smaller than in the measured structure from which it began. The calculation leaves out thermal and zero-point expansion."]}, "run_times": {"this_property": ["r²SCAN single point (52 atoms, 24 k-points): 32 s on 4 vCPUs (Intel Xeon).", "r²SCAN single point (52 atoms, 90 k-points): 17 s on 16 vCPUs (AMD EPYC).", "r²SCAN single point with band energies, 2 runs (52 atoms, 24 k-points): 18 s (bands at 38 k-points) and 29 s (bands at 59 k-points) on 16 vCPUs.", "r²SCAN+SOC single point with band energies (52 atoms, 24 k-points, with a search for the band edges over many further k-points): 99 s on 16 vCPUs (AMD EPYC).", "Together these used 46 vCPU-minutes."]}}